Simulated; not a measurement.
{"formula": "Ba4ZnGa", "space_group": "P4/mmm", "property": "plasma frequency and Fermi velocity", "method": {"name": "r²SCAN+rVV10", "program": "The DFT code and BoltzTraP2 26.3.1", "known_error": "In our tests on 28 metals, its plasma frequencies missed the measured ones by 13% in the median and were mostly too high, most of all in the magnets Fe and FeSn, at 1.7 and 2.6 times the measured."}, "notes": ["BoltzTraP2 interpolated the bands from 540 irreducible k-points. The sums over the Fermi surface are at 300 K, without spin–orbit coupling. The plasma frequency is Drude's, unscreened. All electrons are taken to have one mean free path λ, which isn't calculated. Correlations that make electrons heavier are left out.", "These are the figures of the magnetic order that is given, and can change much with that order."], "caution": "The crystal's structure or ground state is in some doubt; see the notes after the results.", "values": {"plasma_frequency_eV": 2.88, "rms_fermi_velocity_1e5_m_per_s": 4.66, "resistivity_times_mean_free_path_1e-16_ohm_m2": 28.7, "lowest_plasma_frequency_eV": 1.35, "highest_plasma_frequency_eV": 3.39, "resistivity_times_mean_free_path_along_best_axis_1e-16_ohm_m2": 21.0, "resistivity_times_mean_free_path_along_worst_axis_1e-16_ohm_m2": 107, "spin_polarisation_of_current_percent": -8}, "structure": {"cell": {"a": 4.111, "c": 15.169}, "sites": [["Ba", "2g", 0, 0, 0.3765], ["Ba", "2h", 0.5, 0.5, 0.125], ["Zn", "1a", 0, 0, 0], ["Ga", "1d", 0.5, 0.5, 0.5]], "relaxed_in": "r²SCAN+rVV10", "starting_structure": "a calculated one from the Alexandria database"}, "ground_state": {"method": "r²SCAN+rVV10", "program": "dft", "energy_above_hull_meV_per_atom": 6, "magnetic_order": "ferromagnetic", "kind_of_order_is_decided_in_this_method": false}, "notes_on_the_results": {"notes": ["The plasma frequency is 3.39 eV in the ab plane and 1.35 along c, with a root mean square of 2.88.", "The resistivity times λ is 21.0 × 10⁻¹⁶ Ω m² in the ab plane and 107 along c, with a harmonic mean of 28.7.", "The mean plasma frequency is 1.95 eV for the majority spin and 2.11 eV for the minority spin, which add in squares. In these sums the two spins have 0.28 and 0.34 states per eV and atom, with root-mean-square velocities of 4.68 and 4.64 × 10⁵ m/s. With one relaxation time, the current's spin polarisation is 8%, in favour of the minority spin.", "The remaining notes are on the crystal's structure and ground state.", "The magnetic order is undecided, since the lowest states are too close to rank with confidence. DFT often gives a metal weak moments that the real one lacks, so this one's may not be real."]}, "run_times": {"this_property": ["r²SCAN+rVV10 single point with band energies, 7 runs (6 atoms, 400 k-points, spin-polarised): from 20 s (bands at 42 k-points) to 41 s (bands at 540 k-points) on 16 vCPUs (AMD EPYC), summing to 3.7 min.", "BoltzTraP2, band interpolation and Boltzmann transport, 4 runs (6 atoms): from 6 s (10 bands, 42 irreducible k-points) to 8 s (12 bands, 540 irreducible k-points) on 4 vCPUs (AMD EPYC), summing to 26 s.", "Together these used 61 vCPU-minutes."]}}